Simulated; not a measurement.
{"formula": "CaMnSn", "space_group": "P4/nmm", "property": "relaxed structure and formation energy", "method": {"name": "r²SCAN", "program": "dft", "known_error": "On alloys and other crystals with few anions or none in our tests, it missed measured formation enthalpies by 0.05 eV per atom and volumes by 1.5% on average. Its competing phases and elements may have used one too. Put on one zero, their energies agreed within 0.13 meV per atom in nine of ten, but about one magnetic run in fifty ended in another state."}, "notes": ["A learned potential took the relaxation's first steps, and DFT finished it. No distortion of lower symmetry was looked for, except any that an order of spins or orbitals brings, so the crystal may be unstable against one.", "The values with spin–orbit coupling rest on a further run, with no atom moved and the spins started along c. All the others leave it out.", "The hull is built from a list of measured and predicted phases of these elements, in the same method. Most of those were relaxed by a learned potential and then loosely by DFT, which in a few left the potential's cell as it was.", "In our tests the cohesive energies of 22 transition metals missed by 0.4 eV per atom on average, and a compound carries its elements' errors in proportion.", "Our list of phases has no other structure of this formula, so none was compared.", "Its gap is called direct or indirect in the zone of the magnetic cell, which is twice as large as the crystal's primitive cell and folds its bands.", "Its two gaps alone don't show whether spin–orbit coupling has inverted the bands.", "r²SCAN can choose the wrong magnetic order, or give one to a crystal that really has none."], "caution": "Some of these results are doubtful; see the notes after them.", "structure": {"origin_choice": 2, "cell": {"a": 4.507, "c": 7.428}, "sites": [["Ca", "2c", 0.25, 0.25, 0.3267], ["Mn", "2a", 0.75, 0.25, 0], ["Sn", "2c", 0.25, 0.25, 0.7737]], "relaxed_in": "r²SCAN", "before_relaxation": {"source": "a measured one from the Crystallography Open Database", "space_group": "P4/nmm", "origin_choice": 2, "cell": {"a": 4.484, "c": 7.499}, "sites": [["Ca", "2c", 0.25, 0.25, 0.3322], ["Mn", "2a", 0.75, 0.25, 0], ["Sn", "2c", 0.25, 0.25, 0.7715]]}}, "values": {"formation_energy_eV_per_atom": -0.543, "energy_above_hull_meV_per_atom": 0, "cohesive_energy_eV_per_atom": 3.4, "band_gap_eV": 0.29, "gap_is_direct": false, "least_direct_gap_eV": 0.32, "density_g_per_cm3": 4.71, "volume_Å3_per_atom": 25.14, "magnetic_order": "antiferromagnetic", "kind_of_order_is_decided_in_this_method": true, "net_moment_μB_per_formula_unit": 0.0, "formation_energy_with_spin_orbit_eV_per_atom": -0.544, "band_gap_with_spin_orbit_eV": 0.27, "dimensions_of_bonding": 3, "is_polar": false, "nearest_neighbours_Å": {"Mn–Sn": 2.81, "Ca–Sn": 3.27}, "neighbours": {"Ca": "5 Sn (4 at 3.27 and 1 at 3.32 Å), 4 Mn at 3.31 Å and 4 Ca at 4.10 Å", "Mn": "4 Sn at 2.81 Å, 4 Mn at 3.19 Å and 4 Ca at 3.31 Å", "Sn": "4 Mn at 2.81 Å and 5 Ca (4 at 3.27 and 1 at 3.32 Å)"}, "lowest_mixture_of_other_formulas": [{"formula": "CaSn", "space_group": "Cmcm", "share_of_atoms": 0.667, "formation_energy_eV_per_atom": -0.75, "structure_is_from": "the Materials Project"}, {"formula": "Mn", "share_of_atoms": 0.333}], "energy_above_that_mixture_meV_per_atom": -43}, "measured": ["Measured at an unlisted temperature: a = 4.484 Å and c = 7.499 Å (Dascoulidou et al., Zeitschrift für anorganische und allgemeine Chemie 624, 119, 1998; COD 1539687). The relaxed volume is 0.1% larger. In the measured cell, the relaxed fractional coordinates put every atom within 0.05 Å of its measured place.", "Measured: volume 25.16 Å³/atom (diffraction).", "Measured: volume 25.13 Å³/atom (diffraction)."], "notes_on_the_results": {"notes": ["The formation energy is relative to fcc Ca, antiferromagnetic δ-Mn (lower in r²SCAN than its usual form) and grey Sn.", "The relaxed crystal is itself among the listed phases, one from the Materials Project, and the Materials Project or the COD lists a sample in its space group.", "Calculated moments can open a gap as narrow as this crystal's in one that is really a metal, as r²SCAN's do in TaSe₂, though a real gap may also be wider."]}, "run_times": {"relaxation_and_ground_state": ["r²SCAN single point, 10 runs (spin-polarised): from 5 s (6 atoms, 64 k-points) to 20 s (6 atoms, 576 k-points) on 4 vCPUs (AMD EPYC), summing to 1.7 min.", "r²SCAN single point, 4 runs (12 atoms, spin-polarised, light settings): from 7 s (150 k-points) to 9 s (144 k-points) on 16 vCPUs (AMD EPYC), summing to 33 s.", "r²SCAN relaxation, 2 runs (spin-polarised, 5 steps): 8 s (6 atoms, 256 k-points) and 11 s (12 atoms, 64 k-points) on 16 vCPUs (AMD EPYC).", "r²SCAN single point with band energies, 3 runs (12 atoms, 128 k-points, spin-polarised): from 9 s (bands at 14 k-points) to 13 s (bands at 66 k-points) on 16 vCPUs (AMD EPYC), summing to 32 s.", "r²SCAN single point with band energies, 2 runs (12 atoms, 128 k-points, spin-polarised): 13 s (bands at 9 k-points) and 13 s (bands at 5 k-points) on 4 vCPUs (AMD EPYC).", "r²SCAN+SOC single point with band energies, 2 runs (12 atoms, 36 k-points): 70 s (bands at 12 k-points) and 5.8 min (with a search for the band edges over many further k-points) on 16 vCPUs (AMD EPYC).", "Together these used 2.4 vCPU-hours."]}}